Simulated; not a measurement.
{"formula": "HgGa4As4S", "space_group": "R3m", "property": "band gap", "method": {"name": "HSE06, without phonons or spin–orbit coupling, but for the values that name the coupling", "program": "dft", "known_error": "In our tests on 150 semiconductors to which it gave 1 to 4 eV, HSE06 missed the measured gap by 0.3 eV on average, and was up to about 1 eV too narrow in ionic ones."}, "notes": ["The change that spin–orbit coupling makes to the gap is from HSE06 made self-consistent with it.", "In our tests on 16 gaps under 4 eV, HSE06 with the coupling was 0.2 eV narrower than measured on average, and it can be 1 eV narrower in an ionic crystal."], "structure": {"cell": {"a": 4.024, "c": 49.83}, "sites": [["Hg", "3a", 0, 0, 0], ["Ga", "3a", 0, 0, 0.1982], ["Ga", "3a", 0, 0, 0.4004], ["Ga", "3a", 0, 0, 0.5968], ["Ga", "3a", 0, 0, 0.7994], ["As", "3a", 0, 0, 0.0511], ["As", "3a", 0, 0, 0.2475], ["As", "3a", 0, 0, 0.4498], ["As", "3a", 0, 0, 0.8486], ["S", "3a", 0, 0, 0.6426]], "relaxed_in": "r²SCAN", "starting_structure": "a calculated one, made by putting other elements into a structure from the Materials Project or the Crystallography Open Database and relaxing it with the learned potential PET-OMat"}, "values": {"band_gap_eV": 1.08, "gap_type": "direct", "valence_top_at": "Γ", "conduction_bottom_at": "Γ", "least_direct_gap_eV": 1.08, "band_gap_with_spin_orbit_eV": 0.97, "least_direct_gap_with_spin_orbit_eV": 0.97}, "ground_state": {"method": "r²SCAN", "program": "dft", "energy_above_hull_meV_per_atom": 13, "band_gap_eV": 0.69, "band_gap_with_spin_orbit_eV": 0.59, "magnetic_order": "none"}, "run_times": {"this_property": ["HSE06 single point, 2 runs (10 atoms): 15 s (16 k-points) and 57 s (100 k-points) on 16 vCPUs (AMD EPYC).", "HSE06+SOC single point (10 atoms, 16 k-points): 69 s on 16 vCPUs (AMD EPYC).", "Together these used 38 vCPU-minutes."]}}